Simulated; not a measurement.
{"formula": "MoN2F5", "space_group": "Immm", "property": "band gap and magnetic moments under pressure", "method": {"name": "r²SCAN+U+rVV10 (U = 2.7 eV on Mo), from cells of slightly less and more volume with the shape and atoms relaxed, at 0 K", "program": "dft", "known_error": "In our tests of r²SCAN on nine mostly stiff crystals without moments, the gap's dE/d ln V was on average 1.0 eV from the measured one and its dE/dP 7 meV per GPa, though a soft crystal's error per GPa can be many times that, and those tests say nothing of a magnet's slopes."}, "notes": ["Its molecules, chains or layers are only weakly bound to one another, so the modulus, and any slope per GPa, is rough.", "The remaining notes are on the crystal's structure and ground state.", "r²SCAN+U+rVV10 can choose the wrong magnetic order, or give one to a crystal that really has none.", "A U can give moments to a compound with one d electron that really has none, as it does the metal SrVO₃, and VO₂, whose ions really pair."], "caution": "Some of these results are doubtful; see the notes after them.", "structure": {"cell": {"a": 4.015, "b": 7.359, "c": 8.681}, "sites": [["Mo", "2a", 0, 0, 0], ["N", "4h", 0, 0.0743, 0.5], ["F", "2b", 0, 0.5, 0.5], ["F", "8l", 0, 0.1715, 0.1548]], "relaxed_in": "r²SCAN+U+rVV10 (U = 2.7 eV on Mo)", "starting_structure": "a calculated one from the Alexandria database"}, "values": {"gap_slope_with_pressure_meV_per_GPa": -80.8, "gap_slope_with_log_volume_eV": 0.79, "least_direct_gap_slope_with_log_volume_eV": 0.08, "log_moment_slope_with_log_volume": 0.02, "hydrostatic_bulk_modulus_GPa": 9.8}, "ground_state": {"method": "r²SCAN+U+rVV10", "program": "dft", "energy_above_hull_meV_per_atom": 50, "band_gap_eV": 1.55, "magnetic_order": "antiferromagnetic"}, "notes_on_the_results": {"notes": ["With 2% less and more volume (steps of 0.02 in ln V), and the shape and atoms relaxed, in the same magnetic order, the pressure changes by +0.21 and −0.18 GPa, which is a bulk modulus of 9.8 GPa. Each 1% of volume changes a by 0.02%, b by 0.55% and c by 0.43%.", "The r²SCAN+U+rVV10 gap changes by −17 meV when squeezed and by +15 meV when stretched, so dE/d ln V is 0.79 eV and dE/dP is −80.8 meV per GPa.", "The least direct gap changes by −2 meV when squeezed and by +1 meV when stretched, so its dE/d ln V is 0.08 eV and its dE/dP is −8.0 meV per GPa.", "The integral of the spin density's size, which is 0.13 μB per atom, changes by −0.04% when squeezed and by +0.03% when stretched, so d ln m/d ln V is 0.02.", "A slope of under 1 eV in the volume is within the method's error, so even its sign is unsure.", "The remaining notes are on the crystal's structure and ground state.", "The gap in r²SCAN+U+rVV10 may be too narrow, but a U on Mo or W can also open a gap in a crystal that is really a metal."]}, "run_times": {"this_property": ["r²SCAN+U+rVV10 relaxation in a fixed cell, 7 runs (16 atoms, 144 k-points, spin-polarised): from 11 s (1 step) to 24 s (3 steps) on 16 vCPUs, summing to 1.8 min.", "r²SCAN+U+rVV10 single point with band energies, 3 runs (16 atoms, 144 k-points, spin-polarised): from 8 s to 13 s (both of those: bands at 42 k-points) on 16 vCPUs (AMD EPYC), summing to 29 s.", "Together these used 37 vCPU-minutes."]}}